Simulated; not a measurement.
{"material": "amorphous SiO₂/largely crystalline HfO₂ with an oxide layer of 50% Ag and 50% Sn", "family": "dipole layers between amorphous silica and largely crystalline hafnia", "design": {"dopant": "Ag", "codopant": "Sn", "share": 50}, "added_cations_1e14_per_cm2": {"Ag": 3.63, "Sn": 3.63}, "method": "Learned potentials made this structure. NEP89 quenched the two films, and PET-MAD relaxed them, and then, with every mass set to 25 u, melted the middle of the stack at 5000 K, held it at 3200 K for 4.5 ps, cooled it to 1400 K in 9 ps and then to 100 K, and relaxed it. r²SCAN at 500 eV (PAW, Γ point, dipole correction) then relaxed it for up to 12 steps, towards 0.12 eV/Å. Atoms tagged 0 stayed where the potentials put them, and those tagged 2 moved as one body. The undoped stacks' and crystalline oxides' values were calculated beforehand in the DFT code, with the same PAW files. A threshold shift is the vacuum step of a blank, which is the same stack with a layer of HfO₂, less this stack's.", "check_against_measurements": "This method missed its check: for six elements, differences between mean shifts were 0.32 V off, where 0.25 was allowed and predicting no change gives 0.44. That supports a large change's direction, and not its size. The other quantities are unchecked. No measured shift was compared for Ag. No measured shift was compared for Sn.", "limits": "There is no silicon channel, gate metal or fixed charge, and the layer was put at the interface by hand. The potentials have no explicit long-range electrostatics. PET-MAD's energies favour large dipoles more than r²SCAN's do, so it probably exaggerates differences between layers. The slab's free faces can set its gap. The melt's height is fixed by an assumed volume for each oxide, which the added thickness mostly repeats.", "note": "This is one small glass. Its step scatters from glass to glass by 0.6 to 1.2 V, depending on the layer, so only the mean of many is a prediction. A state's shares are as the DFT code divides it among the atoms, and another division would give other shares.", "zero_of_the_shifts": "The blank only adds HfO₂ to HfO₂, which should shift nothing, yet its vacuum step lies 0.26 ± 0.05 V from that of the stack with no layer, for an unknown cause. So the zero of these shifts is unsure by about that much, and those from the blank were mostly more negative than the measured ones.", "threshold_shift_of_all_cells_V": {"mean": -0.548, "standard_error": 0.089, "cells": 108, "mean_from_the_stack_with_no_layer": -0.274}, "r2SCAN": {"vacuum_step_hafnia_less_silica_eV": -1.196, "slab_gap_eV": 2.385, "highest_filled_state_shares": {"Si": 0.0, "O": 0.47, "Hf": 0.01, "Ag": 0.51, "Sn": 0.01}, "lowest_empty_state_shares": {"Si": 0.03, "O": 0.46, "Hf": 0.05, "Ag": 0.37, "Sn": 0.09}, "threshold_shift_V": 0.345, "largest_force_left_eV_per_angstrom": 1.11, "dopants": {"Ag": {"effective_coordination_number": 2.62, "oxygen_bond_angstrom": 2.281, "share_of_its_oxygens_on_Si": 0.5, "share_of_its_oxygens_on_Hf": 0.8}, "Sn": {"effective_coordination_number": 5.24, "oxygen_bond_angstrom": 2.038, "share_of_its_oxygens_on_Si": 0.21, "share_of_its_oxygens_on_Hf": 0.79}}, "Si_O_Si_bridges": 43, "oxygens_on_one_Si": 10, "O_O_bonds": 0}, "structure_from_the_learned_potentials": {"cell_angstrom": [10.5, 10.5, 29.0], "elements": "Si O Si O O O O O O Si O O O O Si Si O Si O Si O O O O Si O Si Si O O Si O O Si Si Si O O O Si O Si O O O Si Si Si Si O O O O O O O O O O O Si Si O O Si O O Si O O O O O O O Hf Hf O O Hf O O O Hf O O Hf O Hf O O Hf O Hf O O Hf Hf O O Hf O O Hf O O O O Hf Hf Hf O O O O O Hf O Hf O O O O O O O O Hf Hf O O O Hf Hf Hf O O O O O O Hf Hf O O O O Ag Sn Ag O O Ag O O Sn Ag O O Sn O Sn", "tags": "000101000011010100011110011110011111011001010010000110010001110111100011112121111121212121212111112212112121222211122122222112111221221212221222111111111111111111", "positions_angstrom": [[9.522, 5.212, 6.562], [1.116, 10.161, 7.773], [8.882, 2.516, 6.555], [2.083, 10.278, 11.863], [2.77, 6.05, 5.73], [9.422, 2.611, 12.167], [8.828, 3.955, 5.778], [6.67, 3.954, 9.128], [2.35, 8.626, 5.848], [1.227, 9.735, 6.183], [8.178, 0.634, 10.87], [8.266, 4.904, 12.885], [7.623, 1.512, 6.288], [4.229, 8.232, 10.227], [9.323, 7.994, 6.502], [3.416, 4.533, 9.29], [2.025, 3.406, 5.467], [4.542, 7.228, 9.013], [2.175, 1.933, 7.518], [3.268, 0.659, 11.147], [6.438, 9.421, 10.168], [2.114, 4.7, 10.213], [3.128, 2.112, 11.779], [5.944, 7.46, 8.194], [6.15, 8.318, 6.814], [4.619, 10.44, 11.673], [0.68, 2.575, 16.206], [10.201, 7.927, 9.599], [3.035, 0.559, 9.54], [8.635, 5.38, 7.93], [1.447, 2.0, 6.061], [8.799, 8.565, 10.151], [6.074, 2.303, 11.104], [8.416, 1.806, 15.105], [9.342, 4.212, 11.903], [1.352, 5.73, 11.236], [1.71, 0.561, 5.34], [4.218, 3.162, 9.545], [7.322, 2.988, 15.043], [3.375, 7.465, 6.298], [9.518, 6.581, 5.72], [8.917, 1.099, 12.232], [7.717, 8.217, 6.394], [4.462, 5.737, 9.572], [3.365, 7.484, 7.923], [2.111, 4.739, 6.443], [0.682, 10.366, 11.026], [8.258, 4.146, 8.905], [6.875, 0.624, 7.454], [3.033, 4.495, 7.739], [9.944, 7.774, 8.008], [8.158, 0.934, 13.669], [0.321, 4.844, 12.145], [5.924, 9.937, 6.907], [8.842, 2.826, 8.153], [0.625, 1.113, 9.931], [4.935, 7.755, 5.843], [0.576, 4.932, 6.942], [10.242, 9.147, 5.814], [0.738, 9.05, 10.124], [7.926, 9.897, 9.852], [5.763, 2.696, 9.553], [5.98, 1.523, 8.447], [0.316, 6.607, 10.28], [5.264, 9.033, 11.178], [8.924, 4.387, 10.346], [8.238, 0.697, 16.248], [1.67, 0.915, 8.67], [10.326, 1.927, 6.183], [8.086, 10.448, 8.3], [2.439, 6.504, 12.147], [5.532, 8.102, 12.455], [10.151, 6.682, 18.005], [1.335, 8.955, 19.811], [1.323, 4.686, 23.656], [1.41, 10.434, 18.389], [8.328, 6.131, 22.125], [8.688, 1.14, 19.722], [9.896, 2.485, 15.206], [10.041, 7.961, 19.529], [1.537, 3.749, 19.476], [1.32, 1.192, 19.992], [6.571, 2.295, 21.65], [10.102, 2.65, 19.519], [1.316, 2.242, 23.593], [6.648, 4.05, 17.996], [3.072, 3.538, 23.232], [1.313, 6.426, 19.987], [6.573, 3.545, 23.236], [4.814, 3.724, 19.805], [4.826, 9.936, 23.652], [1.134, 5.3, 18.199], [10.07, 7.538, 21.635], [3.053, 7.737, 19.512], [8.324, 3.716, 19.91], [3.029, 9.21, 17.984], [8.272, 5.288, 18.171], [3.166, 2.535, 19.575], [6.576, 10.265, 21.839], [8.329, 9.943, 23.65], [8.162, 10.424, 18.134], [3.076, 5.009, 21.84], [4.798, 6.384, 19.995], [6.54, 7.815, 19.503], [10.073, 10.264, 21.828], [0.32, 1.766, 17.626], [3.071, 2.288, 21.644], [9.919, 4.133, 18.155], [4.826, 0.879, 22.13], [10.076, 8.792, 23.218], [1.324, 0.876, 22.117], [10.065, 2.292, 21.638], [6.381, 6.54, 17.934], [4.722, 4.8, 12.305], [8.279, 6.458, 19.908], [8.324, 2.25, 23.602], [4.826, 6.127, 22.129], [4.735, 0.322, 16.293], [3.077, 8.79, 23.222], [6.586, 7.543, 21.643], [3.08, 7.536, 21.64], [3.078, 10.261, 21.832], [4.82, 4.688, 23.66], [5.806, 5.979, 14.539], [4.689, 2.362, 14.302], [1.326, 7.495, 23.588], [4.621, 1.076, 20.046], [3.793, 2.07, 16.047], [4.894, 5.144, 18.297], [8.336, 7.499, 23.6], [6.575, 5.016, 21.846], [6.476, 1.194, 18.352], [8.324, 0.883, 22.124], [1.325, 6.122, 22.121], [4.404, 6.548, 13.109], [4.819, 2.245, 23.606], [3.43, 7.317, 14.693], [4.831, 7.496, 23.598], [8.325, 4.693, 23.657], [10.075, 5.009, 21.836], [4.811, 8.888, 19.742], [6.581, 8.793, 23.228], [10.071, 3.539, 23.228], [1.327, 9.936, 23.643], [1.236, 4.121, 16.401], [3.051, 6.233, 18.023], [1.912, 1.756, 15.535], [2.45, 8.844, 13.527], [6.627, 2.722, 19.59], [6.127, 10.376, 14.662], [8.422, 5.597, 16.19], [10.153, 0.04, 12.242], [2.232, 5.685, 15.303], [8.241, 8.964, 19.659], [3.07, 1.276, 17.994], [4.812, 10.38, 18.3], [5.342, 7.854, 16.058], [10.101, 9.584, 18.023], [3.958, 3.656, 17.258], [4.771, 2.908, 12.464], [6.503, 9.186, 17.805], [7.454, 4.93, 14.682]]}, "structure_after_r2SCAN": {"cell_angstrom": [10.5, 10.5, 29.0], "elements": "Si O Si O O O O O O Si O O O O Si Si O Si O Si O O O O Si O Si Si O O Si O O Si Si Si O O O Si O Si O O O Si Si Si Si O O O O O O O O O O O Si Si O O Si O O Si O O O O O O O Hf Hf O O Hf O O O Hf O O Hf O Hf O O Hf O Hf O O Hf Hf O O Hf O O Hf O O O O Hf Hf Hf O O O O O Hf O Hf O O O O O O O O Hf Hf O O O Hf Hf Hf O O O O O O Hf Hf O O O O Ag Sn Ag O O Ag O O Sn Ag O O Sn O Sn", "tags": "000101000011010100011110011110011111011001010010000110010001110111100011112121111121212121212111112212112121222211122122222112111221221212221222111111111111111111", "positions_angstrom": [[9.522, 5.212, 6.562], [1.116, 10.161, 7.773], [8.882, 2.516, 6.555], [2.069, 10.425, 11.9], [2.77, 6.05, 5.73], [9.364, 2.629, 12.22], [8.828, 3.955, 5.778], [6.67, 3.954, 9.128], [2.35, 8.626, 5.848], [1.227, 9.735, 6.183], [8.263, 0.746, 10.67], [8.227, 5.018, 12.779], [7.623, 1.512, 6.288], [4.275, 8.221, 10.253], [9.323, 7.994, 6.502], [3.406, 4.503, 9.287], [2.025, 3.406, 5.467], [4.542, 7.228, 9.013], [2.175, 1.933, 7.518], [3.284, 0.765, 11.165], [6.493, 9.43, 10.257], [2.059, 4.598, 10.162], [3.277, 2.205, 11.82], [5.944, 7.46, 8.194], [6.15, 8.318, 6.814], [4.605, 10.474, 11.662], [-0.176, 2.616, 15.92], [10.221, 7.946, 9.592], [3.026, 0.595, 9.566], [8.635, 5.38, 7.93], [1.447, 2.0, 6.061], [8.832, 8.591, 10.153], [6.057, 2.313, 11.137], [7.639, 1.741, 14.648], [9.302, 4.216, 11.888], [1.287, 5.669, 11.125], [1.71, 0.561, 5.34], [4.225, 3.149, 9.504], [6.528, 2.889, 14.044], [3.375, 7.465, 6.298], [9.518, 6.581, 5.72], [8.868, 1.114, 12.107], [7.717, 8.217, 6.394], [4.409, 5.745, 9.579], [3.365, 7.484, 7.923], [2.111, 4.739, 6.443], [0.686, 10.388, 11.029], [8.258, 4.146, 8.905], [6.875, 0.624, 7.454], [3.033, 4.495, 7.739], [9.944, 7.774, 8.008], [7.877, 0.783, 13.334], [0.286, 4.845, 12.117], [5.924, 9.937, 6.907], [8.842, 2.826, 8.153], [0.61, 1.11, 9.912], [4.935, 7.755, 5.843], [0.576, 4.932, 6.942], [10.242, 9.147, 5.814], [0.782, 9.026, 10.19], [7.955, 9.911, 9.833], [5.766, 2.692, 9.584], [5.98, 1.523, 8.447], [0.278, 6.565, 10.186], [5.268, 9.074, 11.2], [8.962, 4.358, 10.321], [7.26, 0.748, 15.834], [1.67, 0.915, 8.67], [10.326, 1.927, 6.183], [8.086, 10.448, 8.3], [2.386, 6.48, 11.956], [5.428, 8.207, 12.552], [9.376, 6.698, 17.674], [0.534, 8.986, 19.462], [0.531, 4.739, 23.315], [0.591, 10.428, 18.047], [7.536, 6.184, 21.785], [7.9, 1.125, 19.366], [8.935, 2.663, 15.048], [9.236, 7.969, 19.174], [0.727, 3.781, 19.213], [0.522, 1.212, 19.648], [5.779, 2.349, 21.309], [9.307, 2.644, 19.205], [0.524, 2.296, 23.252], [5.755, 3.996, 17.627], [2.28, 3.592, 22.891], [0.532, 6.473, 19.646], [5.781, 3.599, 22.895], [4.011, 3.817, 19.59], [4.034, 9.99, 23.311], [0.342, 5.312, 17.889], [9.278, 7.591, 21.294], [2.251, 7.774, 19.154], [7.437, 3.672, 19.508], [2.215, 9.201, 17.595], [7.436, 5.19, 17.948], [2.35, 2.59, 19.217], [5.784, 10.318, 21.498], [7.537, 9.996, 23.309], [7.374, 10.442, 17.77], [2.284, 5.063, 21.499], [3.994, 6.462, 19.66], [5.742, 7.858, 19.183], [9.28, 10.318, 21.488], [-0.52, 1.772, 17.316], [2.279, 2.342, 21.303], [9.164, 4.159, 17.914], [4.034, 0.933, 21.789], [9.284, 8.845, 22.877], [0.532, 0.93, 21.776], [9.272, 2.345, 21.298], [5.658, 6.494, 17.698], [4.859, 4.861, 12.179], [7.519, 6.481, 19.605], [7.532, 2.303, 23.261], [4.034, 6.181, 21.788], [3.91, 0.475, 15.874], [2.285, 8.844, 22.881], [5.794, 7.597, 21.303], [2.287, 7.59, 21.299], [2.286, 10.314, 21.491], [4.028, 4.742, 23.319], [5.438, 6.008, 14.464], [3.809, 3.016, 14.352], [0.533, 7.548, 23.247], [3.911, 1.195, 19.674], [2.847, 2.179, 15.783], [4.076, 5.159, 18.036], [7.543, 7.553, 23.26], [5.783, 5.069, 21.506], [5.692, 1.175, 17.973], [7.532, 0.937, 21.783], [0.533, 6.176, 21.781], [4.216, 6.569, 12.929], [4.027, 2.299, 23.265], [3.051, 7.181, 14.473], [4.039, 7.549, 23.258], [7.533, 4.747, 23.316], [9.282, 5.063, 21.495], [4.013, 8.963, 19.357], [5.789, 8.846, 22.887], [9.279, 3.593, 22.887], [0.535, 9.99, 23.302], [0.482, 4.117, 16.101], [2.274, 6.247, 17.687], [0.986, 1.737, 15.188], [2.396, 9.036, 13.616], [5.713, 2.676, 19.253], [5.212, 9.94, 14.396], [7.809, 5.292, 15.997], [10.103, 0.056, 12.201], [1.696, 5.544, 14.918], [7.429, 8.989, 19.277], [2.26, 1.227, 17.692], [4.005, 10.413, 17.882], [4.619, 7.741, 15.965], [9.292, 9.586, 17.641], [2.997, 3.586, 17.238], [4.895, 2.998, 12.651], [5.702, 9.192, 17.42], [7.027, 4.898, 14.309]]}, "run_times": ["melt and quench of 2 cells with the learned potential PET-MAD, 64 runs (162 atoms): 2,588 to 4,811 s each on 4 vCPUs (AMD EPYC, Intel Xeon).", "r²SCAN relaxation, 127 runs (162 atoms): 123 to 1,212 s each on 16 vCPUs (AMD EPYC, Intel Xeon).", "HSE06 single point, 3 runs (162 atoms): 427 to 565 s each on 16 vCPUs (AMD EPYC)."]}